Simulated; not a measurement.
{"formula": "Sc2NiZnC", "space_group": "P4/mmm", "property": "Bader charges", "method": {"name": "r²SCAN, with Bader's analysis of the density", "program": "our DFT code", "known_error": "In our tests on over 100 crystals, our DFT code's and VASP's mean charges of an element differed by 0.01 e in the median, and by about 0.3 e at most, in perchlorates, where our DFT code's match a calculation with all the electrons."}, "notes": ["A Bader charge is not an oxidation state: in a salt it's usually smaller, and in an alloy it also counts how the atoms share the space.", "Our own script averages the atoms' charges, and gives any maximum of the density on a bond between two like atoms of a non-metal or metalloid to those atoms.", "Electrons between the atoms, as in an electride, count as an atom's unless the density has a maximum there."], "caution": "The crystal's structure or ground state is in some doubt; see the notes after the results.", "structure": {"cell": {"a": 4.523, "c": 3.688}, "sites": [["Sc", "2e", 0, 0.5, 0.5], ["Ni", "1a", 0, 0, 0], ["Zn", "1c", 0.5, 0.5, 0], ["C", "1b", 0, 0, 0.5]], "relaxed_in": "r²SCAN", "starting_structure": "a calculated one from the Alexandria database"}, "values": {"mean_charges_e": {"Sc": 1.59, "Ni": -0.26, "Zn": -1.2, "C": -1.72}, "mean_basin_volumes_Å3": {"Sc": 11.1, "Ni": 16.1, "Zn": 24.4, "C": 12.9}}, "ground_state": {"method": "r²SCAN", "program": "our DFT code", "energy_above_hull_meV_per_atom": 110, "magnetic_order": "antiferromagnetic"}, "notes_on_the_results": {"notes": ["The remaining notes are on the crystal's structure and ground state.", "Only some starts reach its moments, and DFT often gives such a metal moments that the real one lacks, so this one's may not be real."]}, "run_times": {"this_property": ["Our DFT code, r²SCAN single point with Bader charges (10 atoms, 576 k-points, spin-polarised): 52 s on 4 vCPUs (AMD EPYC)."]}}